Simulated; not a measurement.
{"formula": "AgGaS2", "space_group": "I-42d", "property": "Pockels effect", "method": {"name": "r²SCAN perturbation theory for χ⁽²⁾, the Raman tensors, the Born charges and the vibrations at Γ, in a clamped cell at 0 K and at low optical frequency", "program": "The DFT code, with our own scripts for combining those by Veithen, Gonze and Ghosez's formula", "known_error": "In our tests on ten bulk crystals with gaps over 1.5 eV in r²SCAN, a main entry was typically 16% from the measured one and 0.6 to 1.3 times it, but three or four times off against films of AlN and GaN, and other entries were rougher."}, "notes": ["r is in Voigt's notation, with x, y and z along a, b and c. Symmetry gives the entries that aren't listed, and all change sign in the inverted crystal.", "Each largest value is over all polarisations of the light and directions of the field. The field's sense, which isn't given, is the one that makes r positive, and its parts' signs follow that.", "A field E changes the refractive index n by −n³rE/2.", "The remaining notes are on the crystal's structure and ground state.", "r²SCAN puts Cu's and Ag's filled d levels too high, so such a compound's gap is typically 0.6 to 1.1 eV too narrow, and can close."], "caution": "Some of these results are doubtful; see the notes after them.", "values": {"largest_r_pm_per_V": 3.4, "largest_n3r_pm_per_V": 53.2, "largest_n3r_over_the_permittivity_along_the_field_pm_per_V": 5.89, "of_the_largest_r": {"light_polarised": "at θ = 54° from z and φ = 45° from x", "field": "at θ = 56° from z and φ = 45° from x", "electrons_part_pm_per_V": 1.82, "ions_part_pm_per_V": 1.58, "clamped_permittivity_along_the_field": 9.03, "vibrations_that_give_most": [{"frequency_cm-1": 205, "part_pm_per_V": 0.61, "kinetic_energy": "80% on S and 13% on Ga"}, {"frequency_cm-1": 218, "part_pm_per_V": 0.51, "kinetic_energy": "85% on S and 13% on Ag"}, {"frequency_cm-1": 314, "part_pm_per_V": 0.26, "kinetic_energy": "60% on S and 40% on Ga"}]}, "r_pm_per_V": {"r41": -2.97, "r63": -2.91}, "electrons_parts_pm_per_V": {"r41": -1.6, "r63": -1.53}, "ions_parts_pm_per_V": {"r41": -1.36, "r63": -1.38}, "refractive_indices_for_light_polarised": {"across c": 2.521, "along c": 2.459}}, "measured": ["Measured: refractive index 2.5748 (at 600 nm, in the basal plane, prism).", "Measured: refractive index 2.3637 (at 2000 nm, along c, prism).", "Measured: refractive index 2.5577 (single crystal, at 625 nm, in the basal plane, 293 K).", "Measured: refractive index 2.29 (single crystal, at 10600 nm, along c, 293 K).", "Measured: refractive index 2.45 (single crystal, at 1060 nm, in the basal plane, 293 K).", "Measured: refractive index 2.47 (single crystal, at 694 nm, along c, 293 K)."], "structure": {"cell": {"a": 5.758, "c": 10.384}, "sites": [["Ag", "4a", 0, 0, 0], ["Ga", "4b", 0, 0, 0.5], ["S", "8d", 0.2894, 0.25, 0.125]], "relaxed_in": "r²SCAN", "starting_structure": "a measured one from the Crystallography Open Database"}, "ground_state": {"method": "r²SCAN", "program": "dft", "energy_above_hull_meV_per_atom": 0, "magnetic_order": "none"}, "notes_on_the_results": {"notes": ["The electrons' response keeps r²SCAN's own gap, which is about 1.6 eV on its k-mesh, though a mesh can miss the band edges. The cell is clamped, as above its acoustic resonances, so the part that a piezoelectric strain adds is left out.", "The product n³r is largest for about the same light and field as r.", "The ratio of n³r to the clamped permittivity along the field is largest for about the same light and field as r.", "The k-points, the basis and the real-space grids leave an error of up to about 10% of the largest entry of χ⁽²⁾ or of the Raman tensors. That is the program's own bound, whose part from the k-points was 2 to 25 times the true error in our tests."]}, "run_times": {"this_property": ["r²SCAN DFPT Raman tensors and χ⁽²⁾ with their ground state (8 atoms, 4×4×4 k-mesh, 6×6×6 k-mesh for the field's response in a reduced basis): 5.3 min on 16 vCPUs (AMD EPYC).", "r²SCAN DFPT Γ-point phonons, permittivity and Born charges with their ground state (8 atoms, 5×5×5 k-mesh, 6×6×6 k-mesh for the field's response in a reduced basis): 2.2 min on 16 vCPUs (Intel Xeon).", "Together these used 2.0 vCPU-hours."]}}